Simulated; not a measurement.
{"formula": "ZnSnVF6", "space_group": "P-31c", "property": "Mössbauer parameters", "of": {"nucleus": "119Sn"}, "method": {"name": "r²SCAN", "program": "dft", "known_error": "In our tests its isomer shifts missed 27 measured ones by 0.12 mm/s on average, and its splittings were typically a quarter off, and too large for tin(II)."}, "notes": ["Those differ slightly, which adds to the error of any difference between the runs, and can by itself fail a check.", "The parameters are for atoms at rest. Velocities are for the γ ray of 23.87 keV. They are calculated without the U, on the structure and in the magnetic order that r²SCAN+U gave. The splitting has the sign of eQVzz, for the excited level's tabulated quadrupole moment Q of −132 mb (Stone, IAEA, INDC(NDS)-0833, 2021).", "The hyperfine field rests on the calculated magnetic order, leaves out its orbital and dipolar parts, and isn't given as a value. At Sb in Pd₂MnSb it was 15% too large (Phys. Rev. C 13, OSTI 7362589).", "The isomer shift is against CaSnO₃ or SnO₂, from the density at the nucleus by a straight line that is fitted to the measured shifts of 27 sites. How well it ranks similar crystals hasn't been tested.", "Spin–orbit coupling is left out, which can move the gradients at and beside Sn. In our tests it moved some heavy elements' by next to nothing, and Bi's in Bi₂Se₃ by over half.", "The gradients are those of the magnetic state, whose order, uneven filling of the orbitals or slight distortion can give a site a gradient or an asymmetry that the structure's symmetry forbids.", "The remaining notes are on the crystal's structure and ground state.", "In our tests on five chlorides and bromides, the gap in r²SCAN with a U was up to 1.5 eV too narrow. We have tested no fluoride, whose gap may be several eV too narrow.", "r²SCAN+U can choose the wrong magnetic order, or give one to a crystal that really has none."], "caution": "The crystal's structure or ground state is in some doubt; see the notes after the results.", "structure": {"cell": {"a": 5.416, "c": 10.153}, "sites": [["Zn", "2c", "1/3", "2/3", 0.25], ["Sn", "2b", 0, 0, 0], ["V", "2d", "2/3", "1/3", 0.25], ["F", "12i", 0.0072, 0.362, 0.1414]], "relaxed_in": "r²SCAN+U (U = 1 eV on V)", "starting_structure": "a calculated one from the Alexandria database"}, "values": {"sites": {"Sn": {"isomer_shift_mm_per_s": 4.6, "quadrupole_splitting_mm_per_s": 0.13, "Vzz_1e21_V_per_m2": -1.53, "asymmetry": 0, "Vzz_axis": "along c", "contact_hyperfine_field_T": null}}}, "ground_state": {"method": "r²SCAN+U", "program": "dft", "energy_above_hull_meV_per_atom": 76, "magnetic_order": "ferromagnetic", "kind_of_order_is_decided_in_this_method": false}, "notes_on_the_results": {"notes": ["At Sn the calculation gives a contact hyperfine field of −5.5 T, counted as positive along the crystal's net spin moment.", "By Löwdin's projections, Sn's valence shell holds 1.94 s and 0.85 p electrons, of which the p orbital along the axis of Vzz holds 0.30 electrons, and the two across it 0.28 each on average. These counts move charge from anions to cations, so they compare only between sites with like neighbours, and to about 0.03 electron. In our tests an imbalance of under 0.2 electron followed the gradient poorly. In a few test crystals an s electron was worth about +3.6 mm/s of shift, and a p electron −0.4.", "The remaining notes are on the crystal's structure and ground state.", "The magnetic order is undecided, since the lowest states are too close to rank with confidence.", "The gap depends on the order: in r²SCAN+U and on the same k-points, another state, with opposed spins and no net moment, has a gap that is 0.11 eV wider."]}, "run_times": {"this_property": ["r²SCAN single point (18 atoms, 48 k-points, spin-polarised): 15 s on 4 vCPUs (AMD EPYC).", "r²SCAN single point (18 atoms, 196 k-points, spin-polarised): 8 s on 16 vCPUs (AMD EPYC).", "r²SCAN single point with electric field gradients (18 atoms, 196 k-points, spin-polarised): 16 s on 16 vCPUs (AMD EPYC).", "r²SCAN single point (18 atoms, 196 k-points, spin-polarised): 21 s on 16 vCPUs (AMD EPYC).", "Together these used 13 vCPU-minutes."]}}